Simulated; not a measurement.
{"formula": "Rb2Li5B7O14", "space_group": "Ama2", "property": "large polarons", "method": {"name": "r²SCAN, by Fröhlich's model and Feynman's solution of it, from the band masses, the Born charges and the vibrations at Γ", "program": "dft", "known_error": "In our tests on six simple semiconductors and halides, the electrons' coupling lay within 20% of the value that follows from measurements in five (listed by Devreese, arXiv:cond-mat/0004497) and was half of it in CuCl (whose measured phonon we took from memory), and holes, edges of d or f bands and compounds of Pb, Bi or Po weren't tested."}, "notes": ["Masses are in electron masses, at the polar phonons' energy from each band edge, and α is the Fröhlich coupling. The model leaves out short-range forces, which can trap a carrier whatever its α.", "Here k is in the reciprocal vectors of the cell that is given.", "The remaining notes are on the crystal's structure and ground state.", "The gap in r²SCAN is typically 20 to 30% too narrow, by our tests."], "caution": "Some of these results are doubtful; see the notes after them.", "structure": {"cell": {"a": 20.637, "b": 13.455, "c": 4.399}, "sites": [["Rb", "8c", 0.1551, 0.1939, 0], ["Li", "4b", 0.25, 0.3364, 0.5039], ["Li", "8c", 0.0113, 0.084, 0.9859], ["Li", "8c", 0.0629, 0.4842, 0.9825], ["B", "4b", 0.25, 0.098, 0.4981], ["B", "8c", 0.0066, 0.1996, 0.5084], ["B", "8c", 0.1262, 0.4308, 0.5104], ["B", "8c", 0.1895, 0.4363, 0.0066], ["O", "4b", 0.25, 0.1974, 0.4957], ["O", "4b", 0.25, 0.3914, 0.9079], ["O", "8c", 0.0078, 0.2181, 0.8258], ["O", "8c", 0.0186, 0.1091, 0.4115], ["O", "8c", 0.072, 0.4784, 0.4198], ["O", "8c", 0.1334, 0.4049, 0.8172], ["O", "8c", 0.1758, 0.4013, 0.321], ["O", "8c", 0.1919, 0.0457, 0.4987]], "relaxed_in": "r²SCAN", "starting_structure": "a measured one from the Crystallography Open Database"}, "values": {"electron_frohlich_coupling": 3.24, "electron_polaron_binding_meV": 201, "electron_polaron_mass_m_e": 1.2, "hole_frohlich_coupling": 14.5, "hole_polaron_binding_meV": null, "hole_polaron_mass_m_e": null, "mean_longitudinal_polar_phonon_meV": 59}, "ground_state": {"method": "r²SCAN", "program": "dft", "energy_above_hull_meV_per_atom": 0, "magnetic_order": "none"}, "notes_on_the_results": {"notes": ["ε∞ is 2.44 and ε₀ is 5.95, and 1/ε∞ − 1/ε₀, as a mean over directions, is 0.241. The longitudinal polar modes that screen most lie between 13 and 182 meV. One mean stands for them only roughly.", "Electrons, at Γ: the conductivity mass is 0.61, and α uses ⟨√m⟩² = 0.62. Summed over the polar modes, α is 3.24, and with a mean phonon of 59 meV the length √(ħ/2mω) is 10.2 Å. The polaron is bound by 201 meV, and its mass is 1.2.", "Holes, at the zone-boundary point k = (0, 0.5, 0.5): the conductivity mass is 6.4, and α uses ⟨√m⟩² = 12. Summed over the polar modes, α is 14.50, and with a mean phonon of 59 meV the length √(ħ/2mω) is 2.3 Å. The polaron is bound by 1490 meV, and its mass is 5500. By direction and band, the masses run from about 4.3 to 150 or more, so one mass stands for them only roughly. The polaron's binding and mass count as no value, since so strongly coupled a carrier may well trap itself and hop, which a large polaron's model doesn't describe.", "The lowest vibration at Γ, at 35 cm⁻¹, is too near zero to tell whether the crystal would distort."]}, "run_times": {"this_property": ["r²SCAN DFPT Γ-point phonons, permittivity and Born charges with their ground state (56 atoms, 24 k-points, further k-points of its own for the field's response): 3.5 min on 16 vCPUs (Intel Xeon).", "r²SCAN single point with band energies, 2 runs (56 atoms, 24 k-points): 55 s (bands at 105 k-points) and 77 s (bands at 56 k-points) on 16 vCPUs.", "Together these used 92 vCPU-minutes."]}}